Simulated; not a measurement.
{"material": "amorphous SiO₂/largely crystalline HfO₂ with an oxide layer of 75% Te and 25% Zr", "family": "dipole layers between amorphous silica and largely crystalline hafnia", "design": {"dopant": "Te", "codopant": "Zr", "share": 25}, "added_cations_1e14_per_cm2": {"Te": 5.44, "Zr": 1.81}, "method": "Learned potentials made this structure. NEP89 quenched the two films, and PET-MAD relaxed them, and then, with every mass set to 25 u, melted the middle of the stack at 5000 K, held it at 3200 K for 4.5 ps, cooled it to 1400 K in 9 ps and then to 100 K, and relaxed it. r²SCAN at 500 eV (PAW, Γ point, dipole correction) then relaxed it for up to 12 steps, towards 0.12 eV/Å. Atoms tagged 0 stayed where the potentials put them, and those tagged 2 moved as one body. The undoped stacks' and crystalline oxides' values were calculated beforehand in the DFT code, with the same PAW files. A threshold shift is the vacuum step of a blank, which is the same stack with a layer of HfO₂, less this stack's.", "check_against_measurements": "This method missed its check: for six elements, differences between mean shifts were 0.32 V off, where 0.25 was allowed and predicting no change gives 0.44. That supports a large change's direction, and not its size. The other quantities are unchecked. No measured shift was compared for Te. No measured shift was compared for Zr.", "limits": "There is no silicon channel, gate metal or fixed charge, and the layer was put at the interface by hand. The potentials have no explicit long-range electrostatics. PET-MAD's energies favour large dipoles more than r²SCAN's do, so it probably exaggerates differences between layers. The slab's free faces can set its gap. The melt's height is fixed by an assumed volume for each oxide, which the added thickness mostly repeats.", "note": "This is one small glass. Its step scatters from glass to glass by 0.6 to 1.2 V, depending on the layer, so only the mean of many is a prediction. A state's shares are as the DFT code divides it among the atoms, and another division would give other shares.", "zero_of_the_shifts": "The blank only adds HfO₂ to HfO₂, which should shift nothing, yet its vacuum step lies 0.26 ± 0.05 V from that of the stack with no layer, for an unknown cause. So the zero of these shifts is unsure by about that much, and those from the blank were mostly more negative than the measured ones.", "threshold_shift_of_all_cells_V": {"mean": -0.697, "standard_error": 0.067, "cells": 126, "mean_from_the_stack_with_no_layer": -0.439}, "r2SCAN": {"vacuum_step_hafnia_less_silica_eV": -2.425, "slab_gap_eV": 2.476, "highest_filled_state_shares": {"O": 0.76, "Si": 0.02, "Hf": 0.02, "Te": 0.2, "Zr": 0.0}, "lowest_empty_state_shares": {"O": 0.46, "Si": 0.01, "Hf": 0.03, "Te": 0.5, "Zr": 0.0}, "threshold_shift_V": 0.905, "largest_force_left_eV_per_angstrom": 0.23, "dopants": {"Te": {"effective_coordination_number": 3.69, "oxygen_bond_angstrom": 1.967, "share_of_its_oxygens_on_Si": 0.15, "share_of_its_oxygens_on_Hf": 0.7}, "Zr": {"effective_coordination_number": 4.78, "oxygen_bond_angstrom": 2.071, "share_of_its_oxygens_on_Si": 0.33, "share_of_its_oxygens_on_Hf": 0.58}}, "Si_O_Si_bridges": 43, "oxygens_on_one_Si": 10, "O_O_bonds": 0}, "structure_from_the_learned_potentials": {"cell_angstrom": [10.5, 10.5, 30.0], "elements": "O Si O Si O O O Si O O Si Si O O Si Si O Si O Si O O O O O O Si O O Si Si O Si O O O O O O O O O Si O Si Si Si Si O O O O O O O O Si Si O O O O Si Si O O Si O O O O Si O O Hf O Hf O O O O O O O Hf Hf O Hf O O O O O O O O O O O Hf O Hf O O O Hf Hf O Hf O Hf O O O O Hf O O O O O Hf Hf Hf O Hf O Hf O O O O O Hf Hf O Hf Hf Hf O Hf O Hf O O Te O O O O O Te O Zr O Te O Zr O O Te Te O O O Te O O", "tags": "100110101110011100010110001110011100100000011001011110001000101100111110121121111111111222122111222222212111222122212121222111112221211222211122111111111111111111111111", "positions_angstrom": [[6.893, 1.744, 12.422], [8.084, 5.656, 6.639], [2.458, 1.23, 7.835], [1.09, 1.094, 12.044], [4.118, 6.115, 9.948], [4.621, 7.228, 5.544], [2.552, 3.116, 9.855], [8.967, 0.831, 7.223], [3.947, 7.138, 12.352], [4.361, 9.683, 12.773], [2.96, 3.284, 11.411], [7.81, 8.662, 6.84], [7.625, 8.585, 8.474], [8.491, 7.379, 10.445], [3.159, 6.291, 11.248], [6.514, 9.154, 9.61], [8.011, 5.58, 8.267], [2.859, 3.557, 5.806], [8.404, 7.239, 6.312], [7.768, 7.483, 13.491], [5.014, 1.647, 7.282], [7.971, 6.038, 12.831], [8.82, 3.665, 12.971], [6.356, 9.006, 6.208], [0.539, 3.223, 8.004], [4.599, 8.04, 8.007], [6.033, 2.626, 11.356], [9.003, 4.912, 10.624], [6.595, 5.867, 16.014], [5.016, 5.669, 5.958], [3.93, 6.607, 8.434], [5.604, 8.322, 10.69], [1.243, 7.387, 9.264], [2.815, 4.834, 11.843], [9.648, 1.973, 6.275], [4.716, 5.544, 7.536], [1.133, 0.905, 10.408], [10.43, 6.488, 8.991], [6.643, 5.344, 5.874], [5.637, 10.237, 8.797], [2.336, 6.854, 8.191], [2.965, 3.714, 7.418], [6.07, 1.26, 8.429], [6.664, 4.134, 11.463], [5.056, 8.34, 12.271], [10.417, 3.417, 6.485], [4.815, 8.59, 6.478], [8.686, 8.832, 11.159], [9.85, 0.458, 8.518], [10.046, 9.577, 10.903], [7.555, 9.864, 10.635], [1.906, 2.47, 12.331], [1.813, 7.066, 10.756], [3.967, 4.629, 5.211], [7.546, 1.38, 7.782], [0.984, 8.976, 9.083], [6.269, 4.343, 16.467], [3.644, 0.997, 6.693], [3.87, 9.921, 6.263], [9.304, 4.615, 6.254], [4.45, 2.743, 11.729], [1.226, 3.705, 5.502], [8.951, 6.103, 9.528], [8.101, 4.7, 11.96], [8.76, 9.914, 6.436], [3.258, 1.998, 5.446], [0.258, 10.278, 9.65], [6.209, 7.894, 13.354], [6.067, 2.136, 9.792], [9.754, 2.346, 15.286], [8.342, 7.598, 14.986], [2.073, 2.758, 8.37], [8.396, 2.37, 20.99], [3.2, 9.049, 22.967], [6.545, 1.025, 16.996], [4.939, 7.336, 20.949], [1.448, 7.935, 23.253], [8.621, 5.115, 20.14], [6.758, 9.963, 15.942], [5.051, 8.328, 17.228], [4.533, 1.472, 16.746], [9.774, 4.174, 17.488], [8.523, 1.536, 17.539], [1.544, 2.486, 21.12], [1.405, 8.941, 19.168], [10.135, 6.351, 20.705], [2.962, 2.084, 19.071], [10.198, 0.022, 24.355], [8.447, 4.119, 24.782], [4.946, 4.119, 24.789], [6.66, 2.093, 19.083], [8.45, 1.313, 24.73], [1.45, 9.373, 24.779], [1.437, 7.66, 21.159], [10.096, 10.173, 19.052], [1.866, 10.335, 12.682], [10.197, 9.049, 22.966], [8.447, 9.371, 24.781], [4.948, 6.562, 24.732], [3.199, 5.269, 24.358], [10.195, 1.272, 22.771], [3.2, 0.018, 24.358], [1.445, 6.563, 24.724], [10.321, 2.416, 19.289], [1.444, 1.315, 24.728], [10.117, 0.948, 20.668], [8.443, 3.34, 18.988], [4.882, 2.302, 20.994], [6.698, 0.02, 24.358], [3.2, 3.799, 22.967], [8.446, 2.684, 23.256], [4.606, 4.17, 16.549], [6.694, 3.8, 22.968], [3.2, 1.272, 22.776], [4.948, 9.37, 24.785], [6.873, 7.882, 16.527], [6.693, 6.523, 22.776], [1.901, 3.485, 16.461], [6.696, 9.051, 22.966], [3.007, 7.465, 19.083], [10.198, 6.521, 22.771], [8.447, 7.934, 23.255], [6.696, 5.268, 24.36], [10.329, 8.272, 15.924], [5.918, 4.614, 20.484], [8.502, 8.864, 19.287], [1.398, 10.382, 20.807], [3.006, 6.376, 20.696], [1.451, 4.121, 24.781], [3.199, 6.522, 22.774], [4.951, 1.313, 24.734], [1.169, 8.611, 14.48], [8.449, 6.56, 24.725], [3.211, 0.798, 20.632], [6.827, 6.323, 20.619], [10.199, 3.797, 22.966], [4.948, 7.932, 23.256], [1.45, 2.683, 23.254], [10.199, 5.269, 24.354], [9.613, 10.259, 15.516], [6.683, 0.812, 20.664], [8.424, 7.618, 21.124], [4.947, 2.682, 23.258], [6.696, 1.274, 22.774], [6.77, 2.887, 15.802], [2.734, 9.749, 14.266], [3.411, 4.518, 19.981], [3.217, 9.973, 19.054], [6.69, 10.075, 18.828], [6.824, 7.438, 18.98], [2.318, 1.015, 15.13], [0.184, 4.502, 15.886], [8.638, 8.404, 17.332], [4.831, 8.706, 19.098], [1.076, 9.025, 17.233], [5.0, 3.441, 19.33], [0.433, 6.324, 16.288], [8.564, 1.868, 13.584], [1.204, 5.142, 20.66], [10.228, 7.599, 19.226], [10.214, 1.091, 16.665], [3.568, 2.663, 15.606], [10.074, 1.198, 12.594], [6.898, 4.304, 18.003], [8.634, 8.618, 12.736], [1.629, 3.499, 19.433], [8.393, 10.271, 20.89], [4.987, 10.214, 20.843]]}, "structure_after_r2SCAN": {"cell_angstrom": [10.5, 10.5, 30.0], "elements": "O Si O Si O O O Si O O Si Si O O Si Si O Si O Si O O O O O O Si O O Si Si O Si O O O O O O O O O Si O Si Si Si Si O O O O O O O O Si Si O O O O Si Si O O Si O O O O Si O O Hf O Hf O O O O O O O Hf Hf O Hf O O O O O O O O O O O Hf O Hf O O O Hf Hf O Hf O Hf O O O O Hf O O O O O Hf Hf Hf O Hf O Hf O O O O O Hf Hf O Hf Hf Hf O Hf O Hf O O Te O O O O O Te O Zr O Te O Zr O O Te Te O O O Te O O", "tags": "100110101110011100010110001110011100100000011001011110001000101100111110121121111111111222122111222222212111222122212121222111112221211222211122111111111111111111111111", "positions_angstrom": [[6.761, 1.697, 12.373], [8.084, 5.656, 6.639], [2.458, 1.23, 7.835], [0.908, 1.099, 12.076], [4.101, 6.09, 9.945], [4.621, 7.228, 5.544], [2.495, 3.098, 9.87], [8.967, 0.831, 7.223], [3.927, 7.086, 12.349], [4.161, 9.663, 12.671], [2.864, 3.238, 11.434], [7.81, 8.662, 6.84], [7.625, 8.585, 8.474], [8.499, 7.388, 10.415], [3.133, 6.247, 11.239], [6.505, 9.149, 9.601], [8.011, 5.58, 8.267], [2.859, 3.557, 5.806], [8.404, 7.239, 6.312], [7.642, 7.474, 13.367], [5.014, 1.647, 7.282], [7.66, 6.086, 12.603], [8.623, 3.758, 13.048], [6.356, 9.006, 6.208], [0.539, 3.223, 8.004], [4.599, 8.04, 8.007], [5.913, 2.593, 11.32], [8.943, 4.892, 10.622], [6.664, 5.355, 15.793], [5.016, 5.669, 5.958], [3.93, 6.607, 8.434], [5.585, 8.328, 10.692], [1.242, 7.386, 9.262], [2.759, 4.8, 11.847], [9.648, 1.973, 6.275], [4.716, 5.544, 7.536], [1.078, 0.906, 10.444], [10.43, 6.488, 8.991], [6.643, 5.344, 5.874], [5.637, 10.237, 8.797], [2.336, 6.854, 8.191], [2.965, 3.714, 7.418], [6.07, 1.26, 8.429], [6.549, 4.087, 11.396], [4.962, 8.353, 12.238], [10.417, 3.417, 6.485], [4.815, 8.59, 6.478], [8.668, 8.834, 11.135], [9.85, 0.458, 8.518], [10.037, 9.562, 10.908], [7.541, 9.871, 10.619], [1.81, 2.434, 12.373], [1.803, 7.054, 10.756], [3.967, 4.629, 5.211], [7.546, 1.38, 7.782], [0.984, 8.976, 9.083], [6.348, 3.81, 16.174], [3.644, 0.997, 6.693], [3.87, 9.921, 6.263], [9.304, 4.615, 6.254], [4.348, 2.679, 11.738], [1.226, 3.705, 5.502], [8.951, 6.095, 9.526], [7.957, 4.693, 11.898], [8.76, 9.914, 6.436], [3.258, 1.998, 5.446], [0.246, 10.273, 9.654], [6.106, 7.983, 13.379], [5.992, 2.138, 9.768], [9.771, 1.911, 15.254], [8.274, 7.318, 14.836], [2.073, 2.758, 8.37], [8.225, 1.706, 20.959], [3.047, 8.344, 22.942], [6.506, 0.484, 16.943], [4.773, 6.627, 20.952], [1.295, 7.23, 23.228], [8.51, 4.533, 20.069], [6.634, 9.429, 15.92], [4.984, 7.656, 17.193], [4.58, 1.08, 16.631], [9.885, 3.649, 17.476], [8.442, 1.105, 17.471], [1.422, 1.814, 21.093], [1.271, 8.335, 19.081], [10.014, 5.749, 20.665], [2.896, 1.44, 19.076], [10.046, -0.683, 24.331], [8.294, 3.414, 24.757], [4.793, 3.414, 24.764], [6.493, 1.527, 19.014], [8.297, 0.609, 24.706], [1.297, 8.668, 24.754], [1.295, 6.984, 21.144], [9.922, 9.595, 18.993], [1.576, 10.297, 12.772], [10.044, 8.344, 22.941], [8.294, 8.666, 24.756], [4.795, 5.857, 24.707], [3.046, 4.564, 24.333], [10.042, 0.567, 22.746], [3.047, -0.686, 24.333], [1.292, 5.858, 24.7], [10.182, 1.877, 19.328], [1.291, 0.61, 24.703], [9.958, 0.312, 20.623], [8.309, 2.805, 18.908], [4.761, 1.667, 20.926], [6.545, -0.685, 24.333], [3.048, 3.094, 22.942], [8.293, 1.979, 23.231], [4.698, 3.677, 16.214], [6.541, 3.095, 22.943], [3.047, 0.568, 22.751], [4.796, 8.665, 24.76], [6.777, 7.359, 16.33], [6.54, 5.818, 22.751], [2.035, 3.102, 16.412], [6.543, 8.346, 22.941], [2.874, 6.826, 19.048], [10.045, 5.817, 22.746], [8.294, 7.23, 23.23], [6.544, 4.563, 24.335], [10.215, 7.825, 15.829], [5.944, 3.92, 20.261], [8.352, 8.241, 19.24], [1.25, 9.736, 20.739], [2.864, 5.732, 20.662], [1.298, 3.416, 24.756], [3.046, 5.818, 22.749], [4.798, 0.608, 24.709], [0.969, 8.291, 14.366], [8.296, 5.856, 24.7], [3.09, 0.118, 20.6], [6.7, 5.674, 20.625], [10.046, 3.092, 22.941], [4.795, 7.227, 23.232], [1.297, 1.979, 23.229], [10.046, 4.564, 24.33], [9.482, 9.79, 15.648], [6.561, 0.197, 20.588], [8.307, 6.958, 21.12], [4.794, 1.977, 23.233], [6.544, 0.569, 22.749], [6.911, 2.416, 15.398], [2.522, 9.451, 14.166], [3.328, 3.85, 20.077], [3.105, 9.334, 19.01], [6.607, 9.536, 18.748], [6.653, 6.897, 19.104], [2.206, 0.574, 15.279], [0.237, 4.033, 15.859], [8.462, 7.728, 17.295], [4.708, 8.036, 19.04], [0.978, 8.488, 17.182], [4.821, 2.79, 19.26], [0.338, 5.879, 16.166], [8.316, 1.944, 13.603], [1.047, 4.475, 20.585], [10.101, 7.014, 19.197], [10.16, 0.681, 16.626], [3.548, 2.208, 15.468], [9.881, 1.303, 12.553], [6.968, 3.629, 17.686], [8.556, 8.614, 12.709], [1.501, 2.847, 19.422], [8.244, 9.617, 20.871], [4.882, 9.555, 20.8]]}, "run_times": ["melt and quench of 2 cells with the learned potential PET-MAD, 64 runs (168 atoms): 2,189 to 7,628 s each on 4 vCPUs (AMD EPYC, Intel Xeon).", "r²SCAN relaxation, 128 runs (168 atoms): 124 to 956 s each on 16 vCPUs (AMD EPYC, Intel Xeon).", "HSE06 single point, 3 runs (168 atoms): 392 to 545 s each on 16 vCPUs (AMD EPYC)."]}